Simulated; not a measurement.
{"formula": "Tl2CdBr4", "space_group": "Pbam", "property": "lattice thermal conductivity", "of": {"temperature_K": 600}, "method": {"name": "the phonons' Boltzmann equation by relaxation times, with three-phonon and isotope scattering, and wave-like tunnelling between branches, on forces from r²SCAN+rVV10", "program": "The DFT code and phono3py 4.13, with our own scripts for the force constants", "known_error": "In our tests near 300 K, some in PBEsol, crystals that were too anharmonic for this method or had imaginary modes came out at 0.3 to 4 times the measured value."}, "notes": ["The crystal is taken as perfectly ordered, and any mixing of its elements on one kind of site, as in a solid solution, would usually lower the conductivity, and greatly if their masses differ widely.", "An element's sites are numbered in the order in which the structure lists them.", "Wavevectors q are in the reciprocal axes of the conventional cell.", "The vibrations are calculated without spin–orbit coupling, which can shift them with such heavy atoms.", "The remaining notes are on the crystal's structure and ground state.", "Without spin–orbit coupling, the gap in r²SCAN+rVV10 of a halide of Tl or Pb is typically about 10% too narrow.", "With spin–orbit coupling a gap in r²SCAN+rVV10 is usually too narrow, so it needn't be nearer the real one than the gap without."], "caution": "Some of these results are doubtful; see the notes after them.", "structure": {"cell": {"a": 8.584, "b": 12.452, "c": 4.214}, "sites": [["Tl", "4g", 0.0811, 0.3291, 0], ["Cd", "2b", 0, 0, 0.5], ["Br", "4g", 0.199, 0.0672, 0], ["Br", "4h", 0.135, 0.8031, 0.5]], "relaxed_in": "r²SCAN+rVV10", "starting_structure": "a calculated one, made by putting other elements into a structure from the Materials Project or the Crystallography Open Database and relaxing it with the learned potential PET-OMat"}, "values": {"conductivity_W_per_m_K": null}, "ground_state": {"method": "r²SCAN+rVV10", "program": "dft", "energy_above_hull_meV_per_atom": 25, "magnetic_order": "none"}, "notes_on_the_results": {"notes": ["The conductivity isn't settled, since the fitted force constants give imaginary phonons, among them one of 7i cm⁻¹ at q = (0, 0, 1/2) (in the Brillouin zone of Pbam), with 56% of its kinetic energy on Tl and 40% on Br (35% on Br2), which may be the fit's error or a real instability.", "With the imaginary modes simply left out, phono3py gives 0.27 W/(m K) at 600 K, as a mean over directions, with principal values from 0.23 to 0.31. That is by relaxation times and tunnelling, and without four-phonon scattering. It may be far off, and counts as no value. In our test in DFT, five real crystals with modes of up to 110i cm⁻¹ came out at 0.3 to 1.9 times their measured conductivities.", "In its harmonic spectrum, by frozen waves, a mode at Γ or on the zone's boundary is too soft, beside the calculation's noise, to be sure of its frequency or that it's real."]}, "run_times": {"this_property": ["Drawing of randomly displaced supercells: 1 s on 4 vCPUs (AMD EPYC).", "r²SCAN+rVV10 single point, 84 runs: from 7 s (56 atoms, 2 k-points) to 37 s (70 atoms, 3 k-points) on 16 vCPUs (Intel Xeon), summing to 23 min.", "r²SCAN+rVV10 single point, 20 runs: from 24 s (42 atoms, 2 k-points) to 28 s (56 atoms, 1 k-point) on 4 vCPUs (Intel Xeon), summing to 8.7 min.", "r²SCAN DFPT permittivity and Born charges with their ground state (14 atoms, 30 k-points, further k-points of its own for the field's response): 23 s on 16 vCPUs (Intel Xeon).", "phono3py, harmonic phonons, after a fit of force constants to given forces (14 atoms, 595 q-points): 46 s on 16 vCPUs (Intel Xeon).", "phono3py, phonon Boltzmann transport by relaxation times with three-phonon scattering, after a fit of force constants to given forces (14 atoms, 595 q-points): 2.2 min on 16 vCPUs (Intel Xeon).", "Together these used 7.5 vCPU-hours."]}}